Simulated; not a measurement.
{"formula": "LaV2Al20", "space_group": "Fd-3m", "property": "relaxed structure and ground state", "method": {"name": "AM05", "program": "VASP 6.6.1", "in_general": "The crystal is relaxed with density functional theory in VASP, a plane-wave PAW code, using AM05, a GGA functional, with spin. DFT starts from a learned potential's guess (PET-MAD or PET-OMat) where that lies near the starting structure, and from the starting structure too where the guess goes far. A few collinear magnetic orders are tried wherever a moment survives, and the relaxation keeps the starting symmetry unless such an order lowers it. All this is at 0 K, for perfectly ordered crystals, without zero-point energy, spin–orbit coupling, a Hubbard U or long-range dispersion forces. VASP gives the energies, forces and stresses, and our own optimiser moves the atoms and the cell, with the stress corrected for the finite cutoff."}, "structure": {"origin_choice": 2, "cell": {"a": 14.471}, "sites": [["La", "8a", 0.125, 0.125, 0.125], ["V", "16d", 0.5, 0.5, 0.5], ["Al", "16c", 0, 0, 0], ["Al", "48f", 0.4875, 0.125, 0.125], ["Al", "96g", 0.0585, 0.0585, 0.3266]], "relaxed_in": "AM05", "starting_structure": "a measured one from the Crystallography Open Database", "before_relaxation": {"space_group": "Fd-3m", "origin_choice": 2, "cell": {"a": 14.623}, "sites": [["La", "8a", 0.125, 0.125, 0.125], ["V", "16d", 0.5, 0.5, 0.5], ["Al", "16c", 0, 0, 0], ["Al", "48f", 0.4871, 0.125, 0.125], ["Al", "96g", 0.0586, 0.0586, 0.3264]]}}, "values": {"volume_Å3_per_atom": 16.47, "density_g_per_cm3": 3.42, "formation_energy_eV_per_atom": -0.214, "band_gap_eV": 0.0, "magnetic_order": "none"}, "measured": ["Measured at 293 K: a = 14.623 Å (Kangas et al., Journal of Solid State Chemistry, 2012; COD 1562867). The relaxed volume is 3.1% smaller. In the measured cell, the relaxed fractional coordinates put every atom within 0.01 Å of its measured place."], "notes_on_the_results": {"notes": ["Relaxed LaV₂Al₂₀: space group Fd-3m, 46 atoms in the primitive cell, 16.47 Å³ per atom, 3.42 g/cm³", "Neighbours: La has 16 Al (4 at 3.13 and 12 at 3.22 Å). V has 12 Al (6 at 2.56 and 6 at 2.78 Å) [icosahedron]. Al1 has 12 Al at 3.10 Å and 2 La at 3.13 Å. Al2 has 2 V at 2.56 Å and 10 Al (2 at 2.70, 4 at 2.81 and 4 at 2.83 Å). Al3 has 10 Al at 2.70 to 3.10 Å, 1 V at 2.78 Å and 1 La at 3.22 Å.", "Formation energy: −0.214 eV per atom, from double hcp La (space group P6_3/mmc), bcc V (space group Im-3m) and fcc Al (space group Fm-3m).", "Magnetism: no moments survive from a start with parallel spins.", "Band gap (AM05): none, so it is a metal. The density of states at the Fermi level, averaged over about 0.1 eV, is 0.34 per eV per atom."]}, "run_times": {"this_calculation": ["The learned potential PET-OMat, first guess at the structure, which DFT may not use (46 atoms): 14 s on 4 vCPUs (AMD EPYC).", "VASP, AM05 single point, 2 runs (46 atoms): 2.1 min (2×2×2 k-mesh, spin-polarised, light settings) and 3.7 min (4×4×4 k-mesh) on 32 vCPUs (AMD EPYC).", "The learned potential PET-OMat, finite-difference Hessian to precondition DFT's relaxation, 2 runs (46 atoms): 9 to 13 s each on 4 vCPUs (AMD EPYC).", "VASP, AM05 relaxation, 2 runs (46 atoms): 4.5 min (3×3×3 k-mesh, 3 steps) and 12 min (4×4×4 k-mesh, 5 steps) on 32 vCPUs (AMD EPYC).", "VASP, AM05 single point with band energies (46 atoms, 4×4×4 k-mesh, bands at 20 k-points): 7.5 min on 32 vCPUs (AMD EPYC).", "Together these used 16 vCPU-hours."]}}